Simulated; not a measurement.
{"material": "amorphous Al₀.₈Ta₀.₂O₁.₄₆N₀.₁₆ on GaN", "family": "amorphous insulators on GaN and silicon carbide", "design": {"channel": "GaN", "host": "Al", "guest": "Ta", "share": 0.2, "nitrogen": 0.1}, "what": "one periodic stack of amorphous Al₀.₈Ta₀.₂O₁.₄₆N₀.₁₆ and GaN(0001), with two interfaces", "formula": "Al37Ga120Ta9H18N128O75", "method": "Quenched from the melt with the learned potential PET-MAD, and partly relaxed in r²SCAN with the channel's inner planes held. The barriers use this stack's line-up, HSE06 edges for the channel, and dielectric-dependent PBE0 edges for the vibrating glass. The channel is two mirrored halves, whose backs are capped with hydrogen and face each other across a gap.", "check_against_measurements": {"summary": "Barriers for holes were compared with 18 photoemission values from three groups, mostly of simple oxides on GaN. A change of insulator within one group's values was 0.63 eV off, against 1.03 eV for predicting no change, but among the metal oxides alone it was hardly better than predicting no change. Barriers for electrons failed the same check (1.6 eV off, no better than no change), and oxynitrides, the interface's own dipole and the other properties are unchecked.", "properties": {"barrier for holes": {"bar": "missed, with an error in a change of 0.63 eV, where 0.5 was allowed and predicting no change gives 1.03", "least_change_taken_as_resolved": "0.65 eV"}}, "failed": {"barrier for electrons": "an error in a change of 1.63 eV, against a bar of 0.50 and 1.60 for predicting no change"}}, "known_limit": "Against 12 measured cases on GaN and SiC, ten of this method's conduction edges were within about 0.8 eV, as often high as low. MgO's was about 3 eV too low, and that of an oxide of Al and Ti 1.5 eV too high. So a change in the barrier for electrons between insulators was no better than predicting none.", "caveats": ["By our own rule, a cell is partly crystallised if its cations' strongest Bragg peak is over half a perfect crystal's. Glassy ones have 0.15 to 0.4 of it, and some lie between.", "The hybrid's gaps of these glasses can miss those of real films by about 2 eV either way. Silica's is 9.9 eV against a measured 8.9 (Afanas'ev and Stesmans, 2000), and MgO's barriers on GaN are 2.3 eV for holes and 0.1 for electrons, against a measured 1.2 and 2.8 (Supardan and colleagues, 2019)."], "against_photoemission": "This very pair wasn't compared. In the check's Al₂O₃ on GaN, the insulator's conduction edge over the channel's valence edge is 0.13 eV above the median of 3 series of measurements (whose values span 0.8 eV), and the barrier for holes is within 0.1 eV of the median of 2 series of measurements (whose values span 0.8 eV). Nitrogen moves the valence edge, and this design may miss by another amount.", "quench_ps": 14.1, "partly_crystallised": false, "strongest_bragg_peak_of_the_cations": 0.33, "barriers_ev": {"electrons": 3.239, "holes": -0.124}, "r2scan_gap_at_one_k_point_ev": 0.119, "largest_force_left_ev_angstrom": 0.062, "structure_from_learned_potential": {"lattice_angstrom": [[9.567, 5.524, 0.0], [-9.567, 5.524, 0.0], [0.0, 0.0, 45.641]], "sites_fractional": [["Ga", 0.0029, 0.501, 0.6177], ["Ga", 0.1731, 0.8395, 0.6178], ["Ga", 0.9979, 0.9906, 0.6156], ["Ga", 0.1757, 0.3337, 0.6131], ["Ga", 0.338, 0.6636, 0.6145], ["Ga", 0.3404, 0.164, 0.6148], ["Ga", 0.5028, 0.4943, 0.6142], ["Ga", 0.6679, 0.8316, 0.6126], ["Ga", 0.502, 0.9935, 0.6129], ["Ga", 0.6707, 0.3297, 0.6115], ["Ga", 0.837, 0.6645, 0.6068], ["Ga", 0.8498, 0.1669, 0.6184], ["N", 0.1704, 0.6694, 0.6035], ["N", 0.3366, 0.998, 0.6], ["N", 0.1676, 0.1587, 0.6022], ["N", 0.3399, 0.4993, 0.5994], ["N", 0.5013, 0.828, 0.5988], ["N", 0.5027, 0.3305, 0.5992], ["N", 0.6688, 0.6633, 0.6006], ["N", 0.8378, 0.9999, 0.6008], ["N", 0.6769, 0.1615, 0.6025], ["N", 0.8387, 0.4988, 0.5995], ["N", 0.0054, 0.8303, 0.6002], ["N", 0.0057, 0.3352, 0.6022], ["Ga", 0.167, 0.6675, 0.5593], ["Ga", 0.3332, 0.9995, 0.5577], ["Ga", 0.167, 0.1653, 0.5584], ["Ga", 0.3342, 0.5005, 0.5573], ["Ga", 0.4993, 0.8323, 0.557], ["Ga", 0.4994, 0.3327, 0.5571], ["Ga", 0.6651, 0.666, 0.5568], ["Ga", 0.8343, 0.0011, 0.5581], ["Ga", 0.6686, 0.1648, 0.5584], ["Ga", 0.8346, 0.4986, 0.5566], ["Ga", 0.0031, 0.8352, 0.557], ["Ga", 1.0, 0.3333, 0.5587], ["N", 0.0, 0.5, 0.5438], ["N", 0.1667, 0.8333, 0.5438], ["N", 0.0, 0.0, 0.5438], ["N", 0.1667, 0.3333, 0.5438], ["N", 0.3333, 0.6667, 0.5438], ["N", 0.3333, 0.1667, 0.5438], ["N", 0.5, 0.5, 0.5438], ["N", 0.6667, 0.8333, 0.5438], ["N", 0.5, 0.0, 0.5438], ["N", 0.6667, 0.3333, 0.5438], ["N", 0.8333, 0.6667, 0.5438], ["N", 0.8333, 0.1667, 0.5438], ["Ga", 0.0, 0.5, 0.5009], ["Ga", 0.1667, 0.8333, 0.5009], ["Ga", 0.0, 0.0, 0.5009], ["Ga", 0.1667, 0.3333, 0.5009], ["Ga", 0.3333, 0.6667, 0.5009], ["Ga", 0.3333, 0.1667, 0.5009], ["Ga", 0.5, 0.5, 0.5009], ["Ga", 0.6667, 0.8333, 0.5009], ["Ga", 0.5, 0.0, 0.5009], ["Ga", 0.6667, 0.3333, 0.5009], ["Ga", 0.8333, 0.6667, 0.5009], ["Ga", 0.8333, 0.1667, 0.5009], ["N", 0.1667, 0.6667, 0.4869], ["N", 0.3333, 1.0, 0.4869], ["N", 0.1667, 0.1667, 0.4869], ["N", 0.3333, 0.5, 0.4869], ["N", 0.5, 0.8333, 0.4869], ["N", 0.5, 0.3333, 0.4869], ["N", 0.6667, 0.6667, 0.4869], ["N", 0.8333, 1.0, 0.4869], ["N", 0.6667, 0.1667, 0.4869], ["N", 0.8333, 0.5, 0.4869], ["N", 0.0, 0.8333, 0.4869], ["N", 1.0, 0.3333, 0.4869], ["Ga", 0.1667, 0.6667, 0.444], ["Ga", 0.3333, 1.0, 0.444], ["Ga", 0.1667, 0.1667, 0.444], ["Ga", 0.3333, 0.5, 0.444], ["Ga", 0.5, 0.8333, 0.444], ["Ga", 0.5, 0.3333, 0.444], ["Ga", 0.6667, 0.6667, 0.444], ["Ga", 0.8333, 1.0, 0.444], ["Ga", 0.6667, 0.1667, 0.444], ["Ga", 0.8333, 0.5, 0.444], ["Ga", 0.0, 0.8333, 0.444], ["Ga", 1.0, 0.3333, 0.444], ["N", 0.0, 0.5, 0.43], ["N", 0.1667, 0.8333, 0.43], ["N", 0.0, 0.0, 0.43], ["N", 0.1667, 0.3333, 0.43], ["N", 0.3333, 0.6667, 0.43], ["N", 0.3333, 0.1667, 0.43], ["N", 0.5, 0.5, 0.43], ["N", 0.6667, 0.8333, 0.43], ["N", 0.5, 0.0, 0.43], ["N", 0.6667, 0.3333, 0.43], ["N", 0.8333, 0.6667, 0.43], ["N", 0.8333, 0.1667, 0.43], ["Ga", 0.0, 0.5, 0.3871], ["Ga", 0.1667, 0.8333, 0.3871], ["Ga", 0.0, 0.0, 0.3871], ["Ga", 0.1667, 0.3333, 0.3871], ["Ga", 0.3333, 0.6667, 0.3871], ["Ga", 0.3333, 0.1667, 0.3871], ["Ga", 0.5, 0.5, 0.3871], ["Ga", 0.6667, 0.8333, 0.3871], ["Ga", 0.5, 0.0, 0.3871], ["Ga", 0.6667, 0.3333, 0.3871], ["Ga", 0.8333, 0.6667, 0.3871], ["Ga", 0.8333, 0.1667, 0.3871], ["N", 0.1667, 0.6667, 0.3731], ["N", 0.3333, 1.0, 0.3731], ["N", 0.1667, 0.1667, 0.3731], ["N", 0.3333, 0.5, 0.3731], ["N", 0.5, 0.8333, 0.3731], ["N", 0.5, 0.3333, 0.3731], ["N", 0.6667, 0.6667, 0.3731], ["N", 0.8333, 1.0, 0.3731], ["N", 0.6667, 0.1667, 0.3731], ["N", 0.8333, 0.5, 0.3731], ["N", 0.0, 0.8333, 0.3731], ["N", 1.0, 0.3333, 0.3731], ["H", 0.3333, 1.0, 0.3508], ["H", 0.1667, 0.1667, 0.3508], ["H", 0.3333, 0.5, 0.3508], ["H", 0.5, 0.8333, 0.3508], ["H", 0.6667, 0.6667, 0.3508], ["H", 0.6667, 0.1667, 0.3508], ["H", 0.8333, 0.5, 0.3508], ["H", 0.0, 0.8333, 0.3508], ["H", 1.0, 0.3333, 0.3508], ["Ga", 0.9979, 0.4993, 0.0028], ["Ga", 0.16, 0.8328, 0.0007], ["Ga", 0.9999, 0.0021, 0.0017], ["Ga", 0.1634, 0.332, 0.0029], ["Ga", 0.3301, 0.6733, 0.0004], ["Ga", 0.3349, 0.1712, 0.0022], ["Ga", 0.5018, 0.5104, 0.9983], ["Ga", 0.6621, 0.8412, 0.9996], ["Ga", 0.4984, 0.0086, 0.9999], ["Ga", 0.6626, 0.3373, 0.9995], ["Ga", 0.8263, 0.6687, 0.0005], ["Ga", 0.8319, 0.1707, 0.0038], ["N", 0.1639, 0.6693, 0.0145], ["N", 0.3279, 0.9993, 0.0136], ["N", 0.1666, 0.1668, 0.0155], ["N", 0.3316, 0.5046, 0.0123], ["N", 0.4937, 0.8386, 0.0144], ["N", 0.4983, 0.3424, 0.0142], ["N", 0.664, 0.6745, 0.0141], ["N", 0.8334, 0.0022, 0.0142], ["N", 0.6646, 0.173, 0.0152], ["N", 0.8309, 0.5029, 0.0133], ["N", 0.9951, 0.8329, 0.0144], ["N", 0.9995, 0.3353, 0.0163], ["Ga", 0.167, 0.6674, 0.0575], ["Ga", 0.333, 0.9995, 0.057], ["Ga", 0.1668, 0.1662, 0.0579], ["Ga", 0.3342, 0.501, 0.0566], ["Ga", 0.4993, 0.8341, 0.057], ["Ga", 0.5004, 0.3353, 0.057], ["Ga", 0.6661, 0.6677, 0.0569], ["Ga", 0.833, 0.9993, 0.0573], ["Ga", 0.6658, 0.1675, 0.0575], ["Ga", 0.8323, 0.5, 0.0569], ["Ga", 0.9993, 0.8329, 0.0573], ["Ga", 0.0001, 0.3335, 0.0584], ["N", 0.0, 0.5, 0.0709], ["N", 0.1667, 0.8333, 0.0709], ["N", 0.0, 0.0, 0.0709], ["N", 0.1667, 0.3333, 0.0709], ["N", 0.3333, 0.6667, 0.0709], ["N", 0.3333, 0.1667, 0.0709], ["N", 0.5, 0.5, 0.0709], ["N", 0.6667, 0.8333, 0.0709], ["N", 0.5, 0.0, 0.0709], ["N", 0.6667, 0.3333, 0.0709], ["N", 0.8333, 0.6667, 0.0709], ["N", 0.8333, 0.1667, 0.0709], ["Ga", 0.0, 0.5, 0.1138], ["Ga", 0.1667, 0.8333, 0.1138], ["Ga", 0.0, 0.0, 0.1138], ["Ga", 0.1667, 0.3333, 0.1138], ["Ga", 0.3333, 0.6667, 0.1138], ["Ga", 0.3333, 0.1667, 0.1138], ["Ga", 0.5, 0.5, 0.1138], ["Ga", 0.6667, 0.8333, 0.1138], ["Ga", 0.5, 0.0, 0.1138], ["Ga", 0.6667, 0.3333, 0.1138], ["Ga", 0.8333, 0.6667, 0.1138], ["Ga", 0.8333, 0.1667, 0.1138], ["N", 0.1667, 0.6667, 0.1278], ["N", 0.3333, 1.0, 0.1278], ["N", 0.1667, 0.1667, 0.1278], ["N", 0.3333, 0.5, 0.1278], ["N", 0.5, 0.8333, 0.1278], ["N", 0.5, 0.3333, 0.1278], ["N", 0.6667, 0.6667, 0.1278], ["N", 0.8333, 1.0, 0.1278], ["N", 0.6667, 0.1667, 0.1278], ["N", 0.8333, 0.5, 0.1278], ["N", 0.0, 0.8333, 0.1278], ["N", 1.0, 0.3333, 0.1278], ["Ga", 0.1667, 0.6667, 0.1707], ["Ga", 0.3333, 1.0, 0.1707], ["Ga", 0.1667, 0.1667, 0.1707], ["Ga", 0.3333, 0.5, 0.1707], ["Ga", 0.5, 0.8333, 0.1707], ["Ga", 0.5, 0.3333, 0.1707], ["Ga", 0.6667, 0.6667, 0.1707], ["Ga", 0.8333, 1.0, 0.1707], ["Ga", 0.6667, 0.1667, 0.1707], ["Ga", 0.8333, 0.5, 0.1707], ["Ga", 0.0, 0.8333, 0.1707], ["Ga", 1.0, 0.3333, 0.1707], ["N", 0.0, 0.5, 0.1847], ["N", 0.1667, 0.8333, 0.1847], ["N", 0.0, 0.0, 0.1847], ["N", 0.1667, 0.3333, 0.1847], ["N", 0.3333, 0.6667, 0.1847], ["N", 0.3333, 0.1667, 0.1847], ["N", 0.5, 0.5, 0.1847], ["N", 0.6667, 0.8333, 0.1847], ["N", 0.5, 0.0, 0.1847], ["N", 0.6667, 0.3333, 0.1847], ["N", 0.8333, 0.6667, 0.1847], ["N", 0.8333, 0.1667, 0.1847], ["Ga", 0.0, 0.5, 0.2276], ["Ga", 0.1667, 0.8333, 0.2276], ["Ga", 0.0, 0.0, 0.2276], ["Ga", 0.1667, 0.3333, 0.2276], ["Ga", 0.3333, 0.6667, 0.2276], ["Ga", 0.3333, 0.1667, 0.2276], ["Ga", 0.5, 0.5, 0.2276], ["Ga", 0.6667, 0.8333, 0.2276], ["Ga", 0.5, 0.0, 0.2276], ["Ga", 0.6667, 0.3333, 0.2276], ["Ga", 0.8333, 0.6667, 0.2276], ["Ga", 0.8333, 0.1667, 0.2276], ["N", 0.1667, 0.6667, 0.2416], ["N", 0.3333, 1.0, 0.2416], ["N", 0.1667, 0.1667, 0.2416], ["N", 0.3333, 0.5, 0.2416], ["N", 0.5, 0.8333, 0.2416], ["N", 0.5, 0.3333, 0.2416], ["N", 0.6667, 0.6667, 0.2416], ["N", 0.8333, 1.0, 0.2416], ["N", 0.6667, 0.1667, 0.2416], ["N", 0.8333, 0.5, 0.2416], ["N", 0.0, 0.8333, 0.2416], ["N", 1.0, 0.3333, 0.2416], ["H", 0.3333, 1.0, 0.264], ["H", 0.1667, 0.1667, 0.264], ["H", 0.3333, 0.5, 0.264], ["H", 0.5, 0.8333, 0.264], ["H", 0.6667, 0.6667, 0.264], ["H", 0.6667, 0.1667, 0.264], ["H", 0.8333, 0.5, 0.264], ["H", 0.0, 0.8333, 0.264], ["H", 1.0, 0.3333, 0.264], ["Al", 0.7309, 0.6372, 0.7822], ["Al", 0.0351, 0.4815, 0.8874], ["N", 0.3374, 0.1009, 0.8536], ["O", 0.421, 0.3726, 0.7045], ["O", 0.6973, 0.08, 0.9116], ["O", 0.9504, 0.7047, 0.6946], ["O", 0.8146, 0.4976, 0.9176], ["O", 0.3155, 0.1138, 0.7534], ["O", 0.6325, 0.8775, 0.9618], ["O", 0.0872, 0.6345, 0.9089], ["Al", 0.0583, 0.757, 0.8869], ["Al", 0.4859, 0.5711, 0.8768], ["O", 0.0076, 0.8686, 0.7379], ["Al", 0.9933, 0.3165, 0.9478], ["O", 0.0708, 0.1999, 0.8612], ["O", 0.5556, 0.3259, 0.7525], ["Al", 0.1751, 0.1614, 0.9477], ["O", 0.315, 0.6865, 0.9573], ["O", 0.3892, 0.1654, 0.654], ["O", 0.7752, 0.1374, 0.8596], ["O", 0.6653, 0.9785, 0.6924], ["Al", 0.828, 0.7766, 0.8771], ["O", 0.5061, 0.9328, 0.8632], ["O", 0.1663, 0.4922, 0.8626], ["O", 0.4722, 0.1531, 0.8023], ["O", 0.4998, 0.4723, 0.6551], ["O", 0.2246, 0.8457, 0.8764], ["Al", 0.8691, 0.9208, 0.7439], ["O", 0.3058, 0.3581, 0.76], ["O", 0.036, 0.9929, 0.9606], ["O", 0.0321, 0.4846, 0.963], ["Al", 0.1839, 0.9345, 0.7523], ["O", 0.9812, 0.498, 0.6565], ["O", 0.5256, 0.0214, 0.7535], ["Ta", 0.9112, 0.353, 0.7908], ["O", 0.459, 0.9377, 0.6514], ["O", 0.5085, 0.4099, 0.8131], ["Al", 0.5887, 0.3151, 0.8202], ["O", 0.1991, 0.9194, 0.7951], ["N", 0.04, 0.3498, 0.9105], ["O", 0.8949, 0.4496, 0.8658], ["O", 0.6258, 0.3517, 0.9604], ["Al", 0.9047, 0.109, 0.8446], ["O", 0.1369, 0.7509, 0.7562], ["O", 0.9268, 0.7029, 0.86], ["O", 0.6769, 0.3451, 0.6507], ["O", 0.3694, 0.6519, 0.6542], ["Al", 0.2932, 0.0796, 0.8146], ["O", 0.8328, 0.1836, 0.9632], ["O", 0.2216, 0.1955, 0.8095], ["Al", 0.0842, 0.2482, 0.6785], ["O", 0.5346, 0.572, 0.9583], ["O", 0.6587, 0.8377, 0.6521], ["O", 0.1753, 0.8983, 0.657], ["Al", 0.4851, 0.1931, 0.9402], ["O", 0.2078, 0.2083, 0.9119], ["O", 0.1166, 0.1165, 0.692], ["Ta", 0.3715, 0.5043, 0.6807], ["N", 0.9501, 0.2078, 0.8085], ["Al", 0.3463, 0.3629, 0.8248], ["Al", 0.2014, 0.5568, 0.8265], ["Al", 0.7294, 0.412, 0.7401], ["O", 0.6935, 0.9116, 0.7462], ["O", 0.4872, 0.6656, 0.6995], ["Al", 0.5813, 0.9554, 0.7264], ["O", 0.4331, 0.1054, 0.9061], ["O", 0.6656, 0.6265, 0.8932], ["O", 0.2151, 0.94, 0.7103], ["Al", 0.6512, 0.8252, 0.7799], ["Ta", 0.099, 0.2378, 0.7797], ["O", 0.1126, 0.7832, 0.9599], ["Al", 0.174, 0.7425, 0.7938], ["Ta", 0.0412, 0.9175, 0.6894], ["O", 0.2117, 0.3503, 0.6525], ["O", 0.6109, 0.8907, 0.8092], ["O", 0.9397, 0.9236, 0.6535], ["Ta", 0.6743, 0.5123, 0.9295], ["O", 0.2983, 0.6103, 0.7515], ["N", 0.767, 0.3442, 0.8181], ["Al", 0.8886, 0.5515, 0.8326], ["Al", 0.8018, 0.9668, 0.6739], ["O", 0.9129, 0.152, 0.6595], ["O", 0.511, 0.3524, 0.9142], ["Al", 0.981, 0.6851, 0.7343], ["Al", 0.4373, 0.2457, 0.8807], ["Al", 0.1419, 0.5, 0.7327], ["O", 0.4151, 0.8666, 0.7028], ["N", 0.4978, 0.1587, 0.7022], ["Al", 0.9127, 0.5288, 0.6869], ["O", 0.3072, 0.7391, 0.817], ["N", 0.0608, 0.3709, 0.7624], ["Al", 0.6703, 0.0434, 0.947], ["O", 0.812, 0.8213, 0.7779], ["O", 0.2795, 0.4672, 0.8083], ["Ta", 0.367, 0.9928, 0.6825], ["O", 0.1222, 0.2776, 0.9637], ["O", 0.8208, 0.6828, 0.9594], ["N", 0.3601, 0.5297, 0.9085], ["O", 0.8095, 0.9257, 0.8662], ["Al", 0.51, 0.8216, 0.6741], ["O", 0.7342, 0.4318, 0.7016], ["O", 0.78, 0.5949, 0.8139], ["O", 0.792, 0.3174, 0.7585], ["Al", 0.9802, 0.8225, 0.9457], ["Al", 0.141, 0.6481, 0.9451], ["Ta", 0.466, 0.6749, 0.9337], ["Al", 0.6695, 0.9721, 0.882], ["Al", 0.3862, 0.9881, 0.8749], ["O", 0.5955, 0.2898, 0.8606], ["Al", 0.4909, 0.1454, 0.7641], ["O", 0.0059, 0.0871, 0.7559], ["O", 0.559, 0.6339, 0.7762], ["O", 0.8122, 0.5878, 0.7528], ["Al", 0.374, 0.5347, 0.7718], ["Ta", 0.5424, 0.3157, 0.6786], ["O", 0.963, 0.8231, 0.9078], ["Al", 0.387, 0.2878, 0.7393], ["O", 0.8647, 0.9106, 0.7041], ["O", 0.1796, 0.4125, 0.702], ["N", 0.0424, 0.5591, 0.8095], ["O", 0.3311, 0.1715, 0.9613], ["Al", 0.4782, 0.8123, 0.8337], ["O", 0.3784, 0.3809, 0.8648], ["O", 0.5748, 0.8055, 0.906], ["O", 0.0076, 0.5383, 0.7201], ["Al", 0.7533, 0.2824, 0.8561], ["O", 0.5289, 0.0687, 0.9607], ["O", 0.4755, 0.6663, 0.849], ["Ta", 0.1804, 0.3349, 0.8888]]}, "structure_after_r2scan": {"lattice_angstrom": [[9.567, 5.524, 0.0], [-9.567, 5.524, 0.0], [0.0, 0.0, 45.641]], "sites_fractional": [["Ga", 0.002, 0.5019, 0.6174], ["Ga", 0.1725, 0.8407, 0.6178], ["Ga", 0.9972, 0.991, 0.616], ["Ga", 0.1749, 0.3345, 0.6133], ["Ga", 0.3375, 0.6642, 0.6148], ["Ga", 0.34, 0.1646, 0.6152], ["Ga", 0.5011, 0.4943, 0.6144], ["Ga", 0.6675, 0.8324, 0.6126], ["Ga", 0.5006, 0.9934, 0.6131], ["Ga", 0.6694, 0.3309, 0.6117], ["Ga", 0.8364, 0.6645, 0.6081], ["Ga", 0.849, 0.1676, 0.6185], ["N", 0.1703, 0.6703, 0.6032], ["N", 0.3361, 0.999, 0.5998], ["N", 0.1672, 0.1596, 0.6023], ["N", 0.3391, 0.4999, 0.5994], ["N", 0.5008, 0.8282, 0.5987], ["N", 0.5014, 0.331, 0.5991], ["N", 0.6682, 0.6634, 0.6007], ["N", 0.8376, 0.0007, 0.6006], ["N", 0.6755, 0.1624, 0.6026], ["N", 0.8379, 0.4992, 0.5992], ["N", 0.0043, 0.8305, 0.6003], ["N", 0.0052, 0.3359, 0.6021], ["Ga", 0.1672, 0.6679, 0.5595], ["Ga", 0.3332, 0.9998, 0.5579], ["Ga", 0.1669, 0.1653, 0.5588], ["Ga", 0.3342, 0.5006, 0.5575], ["Ga", 0.4992, 0.8323, 0.5572], ["Ga", 0.4992, 0.3328, 0.5574], ["Ga", 0.6652, 0.6659, 0.5573], ["Ga", 0.8344, 0.0014, 0.5583], ["Ga", 0.6685, 0.1649, 0.5588], ["Ga", 0.8346, 0.4991, 0.5569], ["Ga", 0.0027, 0.8348, 0.5575], ["Ga", 0.9999, 0.3335, 0.5589], ["N", 0.0, 0.5, 0.5438], ["N", 0.1667, 0.8333, 0.5438], ["N", 0.0, 0.0, 0.5438], ["N", 0.1667, 0.3333, 0.5438], ["N", 0.3333, 0.6667, 0.5438], ["N", 0.3333, 0.1667, 0.5438], ["N", 0.5, 0.5, 0.5438], ["N", 0.6667, 0.8333, 0.5438], ["N", 0.5, 0.0, 0.5438], ["N", 0.6667, 0.3333, 0.5438], ["N", 0.8333, 0.6667, 0.5438], ["N", 0.8333, 0.1667, 0.5438], ["Ga", 0.0, 0.5, 0.5009], ["Ga", 0.1667, 0.8333, 0.5009], ["Ga", 0.0, 0.0, 0.5009], ["Ga", 0.1667, 0.3333, 0.5009], ["Ga", 0.3333, 0.6667, 0.5009], ["Ga", 0.3333, 0.1667, 0.5009], ["Ga", 0.5, 0.5, 0.5009], ["Ga", 0.6667, 0.8333, 0.5009], ["Ga", 0.5, 0.0, 0.5009], ["Ga", 0.6667, 0.3333, 0.5009], ["Ga", 0.8333, 0.6667, 0.5009], ["Ga", 0.8333, 0.1667, 0.5009], ["N", 0.1667, 0.6667, 0.4869], ["N", 0.3333, 1.0, 0.4869], ["N", 0.1667, 0.1667, 0.4869], ["N", 0.3333, 0.5, 0.4869], ["N", 0.5, 0.8333, 0.4869], ["N", 0.5, 0.3333, 0.4869], ["N", 0.6667, 0.6667, 0.4869], ["N", 0.8333, 1.0, 0.4869], ["N", 0.6667, 0.1667, 0.4869], ["N", 0.8333, 0.5, 0.4869], ["N", 0.0, 0.8333, 0.4869], ["N", 1.0, 0.3333, 0.4869], ["Ga", 0.1667, 0.6667, 0.444], ["Ga", 0.3333, 1.0, 0.444], ["Ga", 0.1667, 0.1667, 0.444], ["Ga", 0.3333, 0.5, 0.444], ["Ga", 0.5, 0.8333, 0.444], ["Ga", 0.5, 0.3333, 0.444], ["Ga", 0.6667, 0.6667, 0.444], ["Ga", 0.8333, 1.0, 0.444], ["Ga", 0.6667, 0.1667, 0.444], ["Ga", 0.8333, 0.5, 0.444], ["Ga", 0.0, 0.8333, 0.444], ["Ga", 1.0, 0.3333, 0.444], ["N", 0.0, 0.5, 0.43], ["N", 0.1667, 0.8333, 0.43], ["N", 0.0, 0.0, 0.43], ["N", 0.1667, 0.3333, 0.43], ["N", 0.3333, 0.6667, 0.43], ["N", 0.3333, 0.1667, 0.43], ["N", 0.5, 0.5, 0.43], ["N", 0.6667, 0.8333, 0.43], ["N", 0.5, 0.0, 0.43], ["N", 0.6667, 0.3333, 0.43], ["N", 0.8333, 0.6667, 0.43], ["N", 0.8333, 0.1667, 0.43], ["Ga", 0.0, 0.5, 0.3871], ["Ga", 0.1667, 0.8333, 0.3871], ["Ga", 0.0, 0.0, 0.3871], ["Ga", 0.1667, 0.3333, 0.3871], ["Ga", 0.3333, 0.6667, 0.3871], ["Ga", 0.3333, 0.1667, 0.3871], ["Ga", 0.5, 0.5, 0.3871], ["Ga", 0.6667, 0.8333, 0.3871], ["Ga", 0.5, 0.0, 0.3871], ["Ga", 0.6667, 0.3333, 0.3871], ["Ga", 0.8333, 0.6667, 0.3871], ["Ga", 0.8333, 0.1667, 0.3871], ["N", 0.1667, 0.6667, 0.3731], ["N", 0.3333, 1.0, 0.3731], ["N", 0.1667, 0.1667, 0.3731], ["N", 0.3333, 0.5, 0.3731], ["N", 0.5, 0.8333, 0.3731], ["N", 0.5, 0.3333, 0.3731], ["N", 0.6667, 0.6667, 0.3731], ["N", 0.8333, 1.0, 0.3731], ["N", 0.6667, 0.1667, 0.3731], ["N", 0.8333, 0.5, 0.3731], ["N", 0.0, 0.8333, 0.3731], ["N", 1.0, 0.3333, 0.3731], ["H", 0.3333, 1.0, 0.3508], ["H", 0.1667, 0.1667, 0.3508], ["H", 0.3333, 0.5, 0.3508], ["H", 0.5, 0.8333, 0.3508], ["H", 0.6667, 0.6667, 0.3508], ["H", 0.6667, 0.1667, 0.3508], ["H", 0.8333, 0.5, 0.3508], ["H", 0.0, 0.8333, 0.3508], ["H", 1.0, 0.3333, 0.3508], ["Ga", 0.9965, 0.4973, 0.0022], ["Ga", 0.1588, 0.8312, 0.0002], ["Ga", 0.999, 0.0006, 0.0012], ["Ga", 0.162, 0.3305, 0.0022], ["Ga", 0.3288, 0.672, 0.9999], ["Ga", 0.3339, 0.1699, 0.0015], ["Ga", 0.501, 0.5093, 0.9979], ["Ga", 0.6621, 0.8398, 0.9994], ["Ga", 0.4976, 0.0065, 0.9993], ["Ga", 0.6609, 0.3351, 0.9986], ["Ga", 0.8251, 0.667, 0.9999], ["Ga", 0.8311, 0.1696, 0.0032], ["N", 0.1627, 0.6678, 0.0144], ["N", 0.3274, 0.9982, 0.0134], ["N", 0.1658, 0.1656, 0.0153], ["N", 0.3304, 0.5033, 0.0122], ["N", 0.493, 0.837, 0.0142], ["N", 0.4973, 0.3409, 0.014], ["N", 0.6634, 0.6732, 0.0141], ["N", 0.8333, 0.0017, 0.0142], ["N", 0.6636, 0.1716, 0.0149], ["N", 0.8294, 0.5009, 0.013], ["N", 0.9943, 0.8317, 0.0143], ["N", 0.9986, 0.3339, 0.0162], ["Ga", 0.1669, 0.6672, 0.0572], ["Ga", 0.3328, 0.9993, 0.0566], ["Ga", 0.1667, 0.1661, 0.0576], ["Ga", 0.334, 0.5009, 0.0563], ["Ga", 0.4992, 0.8341, 0.0567], ["Ga", 0.5001, 0.3351, 0.0566], ["Ga", 0.6661, 0.6676, 0.0567], ["Ga", 0.8332, 0.9995, 0.0571], ["Ga", 0.6657, 0.1676, 0.0572], ["Ga", 0.832, 0.4998, 0.0565], ["Ga", 0.9991, 0.8327, 0.057], ["Ga", 0.9999, 0.3333, 0.0582], ["N", 0.0, 0.5, 0.0709], ["N", 0.1667, 0.8333, 0.0709], ["N", 0.0, 0.0, 0.0709], ["N", 0.1667, 0.3333, 0.0709], ["N", 0.3333, 0.6667, 0.0709], ["N", 0.3333, 0.1667, 0.0709], ["N", 0.5, 0.5, 0.0709], ["N", 0.6667, 0.8333, 0.0709], ["N", 0.5, 0.0, 0.0709], ["N", 0.6667, 0.3333, 0.0709], ["N", 0.8333, 0.6667, 0.0709], ["N", 0.8333, 0.1667, 0.0709], ["Ga", 0.0, 0.5, 0.1138], ["Ga", 0.1667, 0.8333, 0.1138], ["Ga", 0.0, 0.0, 0.1138], ["Ga", 0.1667, 0.3333, 0.1138], ["Ga", 0.3333, 0.6667, 0.1138], ["Ga", 0.3333, 0.1667, 0.1138], ["Ga", 0.5, 0.5, 0.1138], ["Ga", 0.6667, 0.8333, 0.1138], ["Ga", 0.5, 0.0, 0.1138], ["Ga", 0.6667, 0.3333, 0.1138], ["Ga", 0.8333, 0.6667, 0.1138], ["Ga", 0.8333, 0.1667, 0.1138], ["N", 0.1667, 0.6667, 0.1278], ["N", 0.3333, 1.0, 0.1278], ["N", 0.1667, 0.1667, 0.1278], ["N", 0.3333, 0.5, 0.1278], ["N", 0.5, 0.8333, 0.1278], ["N", 0.5, 0.3333, 0.1278], ["N", 0.6667, 0.6667, 0.1278], ["N", 0.8333, 1.0, 0.1278], ["N", 0.6667, 0.1667, 0.1278], ["N", 0.8333, 0.5, 0.1278], ["N", 0.0, 0.8333, 0.1278], ["N", 1.0, 0.3333, 0.1278], ["Ga", 0.1667, 0.6667, 0.1707], ["Ga", 0.3333, 1.0, 0.1707], ["Ga", 0.1667, 0.1667, 0.1707], ["Ga", 0.3333, 0.5, 0.1707], ["Ga", 0.5, 0.8333, 0.1707], ["Ga", 0.5, 0.3333, 0.1707], ["Ga", 0.6667, 0.6667, 0.1707], ["Ga", 0.8333, 1.0, 0.1707], ["Ga", 0.6667, 0.1667, 0.1707], ["Ga", 0.8333, 0.5, 0.1707], ["Ga", 0.0, 0.8333, 0.1707], ["Ga", 1.0, 0.3333, 0.1707], ["N", 0.0, 0.5, 0.1847], ["N", 0.1667, 0.8333, 0.1847], ["N", 0.0, 0.0, 0.1847], ["N", 0.1667, 0.3333, 0.1847], ["N", 0.3333, 0.6667, 0.1847], ["N", 0.3333, 0.1667, 0.1847], ["N", 0.5, 0.5, 0.1847], ["N", 0.6667, 0.8333, 0.1847], ["N", 0.5, 0.0, 0.1847], ["N", 0.6667, 0.3333, 0.1847], ["N", 0.8333, 0.6667, 0.1847], ["N", 0.8333, 0.1667, 0.1847], ["Ga", 0.0, 0.5, 0.2276], ["Ga", 0.1667, 0.8333, 0.2276], ["Ga", 0.0, 0.0, 0.2276], ["Ga", 0.1667, 0.3333, 0.2276], ["Ga", 0.3333, 0.6667, 0.2276], ["Ga", 0.3333, 0.1667, 0.2276], ["Ga", 0.5, 0.5, 0.2276], ["Ga", 0.6667, 0.8333, 0.2276], ["Ga", 0.5, 0.0, 0.2276], ["Ga", 0.6667, 0.3333, 0.2276], ["Ga", 0.8333, 0.6667, 0.2276], ["Ga", 0.8333, 0.1667, 0.2276], ["N", 0.1667, 0.6667, 0.2416], ["N", 0.3333, 1.0, 0.2416], ["N", 0.1667, 0.1667, 0.2416], ["N", 0.3333, 0.5, 0.2416], ["N", 0.5, 0.8333, 0.2416], ["N", 0.5, 0.3333, 0.2416], ["N", 0.6667, 0.6667, 0.2416], ["N", 0.8333, 1.0, 0.2416], ["N", 0.6667, 0.1667, 0.2416], ["N", 0.8333, 0.5, 0.2416], ["N", 0.0, 0.8333, 0.2416], ["N", 1.0, 0.3333, 0.2416], ["H", 0.3333, 1.0, 0.264], ["H", 0.1667, 0.1667, 0.264], ["H", 0.3333, 0.5, 0.264], ["H", 0.5, 0.8333, 0.264], ["H", 0.6667, 0.6667, 0.264], ["H", 0.6667, 0.1667, 0.264], ["H", 0.8333, 0.5, 0.264], ["H", 0.0, 0.8333, 0.264], ["H", 1.0, 0.3333, 0.264], ["Al", 0.73, 0.6437, 0.7818], ["Al", 0.0371, 0.4815, 0.8868], ["N", 0.3264, 0.1017, 0.8545], ["O", 0.4189, 0.3718, 0.7043], ["O", 0.7039, 0.0826, 0.9114], ["O", 0.9481, 0.7079, 0.6943], ["O", 0.8063, 0.496, 0.9163], ["O", 0.3128, 0.1175, 0.7525], ["O", 0.6361, 0.8779, 0.9619], ["O", 0.0787, 0.6298, 0.9093], ["Al", 0.053, 0.7524, 0.8862], ["Al", 0.476, 0.5734, 0.8767], ["O", 0.0073, 0.8743, 0.7373], ["Al", 0.9915, 0.314, 0.9467], ["O", 0.0609, 0.1916, 0.8607], ["O", 0.5525, 0.3266, 0.7518], ["Al", 0.1712, 0.1582, 0.9471], ["O", 0.3117, 0.6858, 0.9574], ["O", 0.3906, 0.1673, 0.6539], ["O", 0.7694, 0.1378, 0.8585], ["O", 0.6631, 0.9816, 0.6923], ["Al", 0.8231, 0.7771, 0.8771], ["O", 0.5001, 0.9364, 0.8626], ["O", 0.1652, 0.4891, 0.8618], ["O", 0.466, 0.1553, 0.8023], ["O", 0.4943, 0.4731, 0.6548], ["O", 0.2169, 0.825, 0.8739], ["Al", 0.8682, 0.9277, 0.7439], ["O", 0.3045, 0.3652, 0.7595], ["O", 0.0322, 0.9899, 0.9603], ["O", 0.0295, 0.4814, 0.9627], ["Al", 0.1819, 0.9386, 0.753], ["O", 0.9786, 0.504, 0.656], ["O", 0.5167, 0.0222, 0.753], ["Ta", 0.9081, 0.3568, 0.791], ["O", 0.4547, 0.9347, 0.6509], ["O", 0.5098, 0.415, 0.8135], ["Al", 0.5822, 0.3135, 0.8212], ["O", 0.1954, 0.9248, 0.7952], ["N", 0.0393, 0.3483, 0.9095], ["O", 0.8979, 0.4528, 0.8652], ["O", 0.6214, 0.3461, 0.9597], ["Al", 0.8956, 0.1049, 0.8438], ["O", 0.134, 0.7549, 0.7564], ["O", 0.9186, 0.7019, 0.8602], ["O", 0.6762, 0.3568, 0.6503], ["O", 0.367, 0.6523, 0.6543], ["Al", 0.2878, 0.0828, 0.8163], ["O", 0.8319, 0.1823, 0.9629], ["O", 0.2216, 0.2028, 0.8088], ["Al", 0.0826, 0.2516, 0.6787], ["O", 0.5314, 0.5689, 0.9584], ["O", 0.6576, 0.8417, 0.6519], ["O", 0.1739, 0.9021, 0.6564], ["Al", 0.4806, 0.1879, 0.9394], ["O", 0.2007, 0.2016, 0.9112], ["O", 0.1159, 0.12, 0.6912], ["Ta", 0.3694, 0.5055, 0.6813], ["N", 0.9468, 0.2104, 0.8084], ["Al", 0.3467, 0.3699, 0.8243], ["Al", 0.2002, 0.5612, 0.8263], ["Al", 0.7276, 0.4154, 0.7406], ["O", 0.6926, 0.9192, 0.7462], ["O", 0.4907, 0.6687, 0.6986], ["Al", 0.5786, 0.9599, 0.7264], ["O", 0.4275, 0.0955, 0.906], ["O", 0.6572, 0.6273, 0.8939], ["O", 0.2142, 0.9438, 0.7099], ["Al", 0.6503, 0.8313, 0.7799], ["Ta", 0.0965, 0.2416, 0.78], ["O", 0.11, 0.7808, 0.9598], ["Al", 0.1698, 0.7472, 0.7943], ["Ta", 0.0395, 0.9207, 0.6898], ["O", 0.2089, 0.3535, 0.6524], ["O", 0.6121, 0.8967, 0.8094], ["O", 0.936, 0.9235, 0.6534], ["Ta", 0.6655, 0.5081, 0.9285], ["O", 0.3, 0.6153, 0.7497], ["N", 0.7632, 0.3501, 0.8174], ["Al", 0.8847, 0.5537, 0.8321], ["Al", 0.7996, 0.9691, 0.6741], ["O", 0.9115, 0.1542, 0.6591], ["O", 0.5042, 0.3453, 0.9137], ["Al", 0.9793, 0.6892, 0.7343], ["Al", 0.4377, 0.2365, 0.8801], ["Al", 0.1397, 0.5033, 0.7331], ["O", 0.4125, 0.8662, 0.7025], ["N", 0.5035, 0.158, 0.7008], ["Al", 0.9114, 0.5323, 0.6871], ["O", 0.3066, 0.7429, 0.8158], ["N", 0.0598, 0.3764, 0.763], ["Al", 0.67, 0.0412, 0.9464], ["O", 0.8111, 0.8277, 0.7774], ["O", 0.2796, 0.4737, 0.8076], ["Ta", 0.3653, 0.9925, 0.6824], ["O", 0.1199, 0.2752, 0.9633], ["O", 0.8185, 0.68, 0.9592], ["N", 0.355, 0.5301, 0.9092], ["O", 0.8009, 0.9233, 0.8659], ["Al", 0.5082, 0.8218, 0.6743], ["O", 0.7325, 0.4333, 0.7018], ["O", 0.7853, 0.6066, 0.8129], ["O", 0.792, 0.321, 0.758], ["Al", 0.9773, 0.8193, 0.9453], ["Al", 0.1374, 0.6448, 0.9447], ["Ta", 0.4635, 0.6756, 0.9337], ["Al", 0.6628, 0.9749, 0.8813], ["Al", 0.3685, 0.9805, 0.8735], ["O", 0.6001, 0.2959, 0.8613], ["Al", 0.4858, 0.1474, 0.7646], ["O", 0.006, 0.0947, 0.7548], ["O", 0.5579, 0.6402, 0.7758], ["O", 0.8088, 0.5926, 0.7521], ["Al", 0.3722, 0.5409, 0.7715], ["Ta", 0.543, 0.3182, 0.6794], ["O", 0.9616, 0.8231, 0.9075], ["Al", 0.384, 0.2922, 0.7399], ["O", 0.8631, 0.9146, 0.7042], ["O", 0.1759, 0.4144, 0.7019], ["N", 0.0407, 0.5629, 0.8094], ["O", 0.3268, 0.1673, 0.9607], ["Al", 0.4757, 0.8173, 0.8333], ["O", 0.3694, 0.3885, 0.8641], ["O", 0.5638, 0.8085, 0.9061], ["O", 0.0076, 0.5429, 0.7198], ["Al", 0.7549, 0.2874, 0.8555], ["O", 0.5268, 0.0639, 0.9602], ["O", 0.4718, 0.6719, 0.849], ["Ta", 0.1756, 0.3262, 0.8872]]}, "definitions": "The barrier for holes is the channel's valence edge less the insulator's, and that for electrons is the insulator's conduction edge less the channel's. By our own rule, the glass's valence edge passes over one filled level for every 20 anions, which in oxides usually puts it 0.2 to 0.7 eV under the highest, and with nitrogen can put it further. Its conduction edge passes over up to as many empty levels that are spread over fewer than ten atoms.", "run_times": ["r²SCAN and HSE06 on the channel's crystal (4 atoms): 11 s on 16 vCPUs (Intel Xeon).", "melt, quench and vibrations of the glass with PET-MAD, 6 runs (118 atoms): 2,438 to 2,693 s each on 4 vCPUs (AMD EPYC).", "r²SCAN relaxation of the glass in the DFT code, 6 runs (118 atoms): 90 to 582 s each on 16 vCPUs (AMD EPYC, Intel Xeon).", "levels of the glass in the DFT code, once with HSE06 and twice with dielectric-dependent PBE0, 6 runs (118 atoms): 166 to 440 s each on 16 vCPUs (AMD EPYC, Intel Xeon).", "melt and quench of the insulator on the channel with PET-MAD, 10 runs (297 atoms): 1,401 to 1,637 s each on 16 vCPUs (AMD EPYC).", "r²SCAN relaxation of the stack in the DFT code, 10 runs (387 atoms): 356 to 1,116 s each on 16 vCPUs (AMD EPYC, Intel Xeon)."]}